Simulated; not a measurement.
{"formula": "Ca3Ni2Zn2Sb4", "space_group": "P-3m1", "property": "relaxed structure and formation energy", "method": {"name": "r²SCAN", "program": "dft", "known_error": "On magnetic metals in our tests, it missed measured formation enthalpies by 0.08 eV per atom and volumes by 2% on average. Its competing phases and elements may have used any of our builds. Put on one zero, their energies agreed within 0.13 meV per atom in nine of ten, but about one magnetic run in fifty ended in another state."}, "notes": ["A learned potential took the relaxation's first steps, and DFT finished it. No distortion of lower symmetry was looked for, except any that an order of spins or orbitals brings, so the crystal may be unstable against one.", "The values with spin–orbit coupling rest on a further run, with no atom moved and the spins started along c. All the others leave it out.", "The hull is built from a list of measured and predicted phases of these elements, in the same method. Most of those were relaxed by a learned potential and then loosely by DFT, which in a few left the potential's cell as it was.", "In our tests the cohesive energies of 22 transition metals missed by 0.4 eV per atom on average, and a compound carries its elements' errors in proportion.", "The states at the Fermi level are averaged over about 0.1 eV.", "A label such as Ca1 counts that element's sites, in the structure's order.", "Our list of phases has no other structure of this formula, so none was compared."], "caution": "Some of these results are doubtful; see the notes after them.", "values": {"formation_energy_eV_per_atom": -0.634, "energy_above_hull_meV_per_atom": 98, "cohesive_energy_eV_per_atom": 3.24, "band_gap_eV": 0.0, "states_at_fermi_level_per_eV_per_atom": 0.42, "unenhanced_sommerfeld_coefficient_mJ_per_K2_per_mol_of_atoms": 0.99, "density_g_per_cm3": 5.42, "volume_Å3_per_atom": 23.85, "magnetic_order": "ferromagnetic", "kind_of_order_is_decided_in_this_method": false, "net_moment_μB_per_formula_unit": 0.76, "formation_energy_with_spin_orbit_eV_per_atom": -0.634, "band_gap_with_spin_orbit_eV": 0.0, "states_at_fermi_level_with_spin_orbit_per_eV_per_atom": 0.42, "dimensions_of_bonding": 3, "is_polar": false, "nearest_neighbours_Å": {"Ni–Sb": 2.5, "Zn–Sb": 2.66, "Ca–Sb": 3.21}, "neighbours": {"Ca1": "6 Sb at 3.28 Å and 6 Ni at 3.29 Å", "Ca2": "6 Sb (3 at 3.21 and 3 at 3.26 Å) and 3 Ni at 3.25 Å", "Ni": "3 Sb at 2.50 Å and 6 Ca (3 at 3.25 and 3 at 3.29 Å)", "Zn": "4 Sb (3 at 2.66 and 1 at 2.77 Å) and 3 Zn at 3.13 Å", "Sb1": "4 Zn (3 at 2.66 and 1 at 2.77 Å) and 3 Ca at 3.21 Å", "Sb2": "3 Ni at 2.50 Å and 6 Ca (3 at 3.26 and 3 at 3.28 Å)"}, "shortest_distances_of_other_pairs_Å": {"Ca–Zn": 3.83}, "lowest_mixture_of_other_formulas": [{"formula": "Ca9Zn4Sb9", "space_group": "Pbam", "share_of_atoms": 0.528, "formation_energy_eV_per_atom": -0.976, "structure_is_from": "the Materials Project"}, {"formula": "NiSb", "space_group": "P6_3/mmc", "share_of_atoms": 0.202, "formation_energy_eV_per_atom": -0.255, "structure_is_from": "the Materials Project"}, {"formula": "NiZn", "space_group": "P4/mmm", "share_of_atoms": 0.161, "formation_energy_eV_per_atom": -0.254, "structure_is_from": "the Materials Project"}, {"formula": "Ca11ZnSb9", "space_group": "Iba2", "share_of_atoms": 0.108, "formation_energy_eV_per_atom": -1.148, "structure_is_by_analogy": true}], "energy_above_that_mixture_meV_per_atom": 98}, "structure": {"cell": {"a": 4.338, "c": 16.095}, "sites": [["Ca", "1a", 0, 0, 0], ["Ca", "2c", 0, 0, 0.2612], ["Ni", "2d", "1/3", "2/3", 0.1327], ["Zn", "2d", "1/3", "2/3", 0.5585], ["Sb", "2d", "1/3", "2/3", 0.3863], ["Sb", "2d", "1/3", "2/3", 0.8683]], "relaxed_in": "r²SCAN", "before_relaxation": {"source": "a calculated one from the Alexandria database", "space_group": "P-3m1", "cell": {"a": 4.368, "c": 16.22}, "sites": [["Ca", "1a", 0, 0, 0], ["Ca", "2c", 0, 0, 0.2582], ["Ni", "2d", "1/3", "2/3", 0.131], ["Zn", "2d", "1/3", "2/3", 0.5572], ["Sb", "2d", "1/3", "2/3", 0.3848], ["Sb", "2d", "1/3", "2/3", 0.8693]]}}, "notes_on_the_results": {"notes": ["The formation energy is relative to fcc Ca, ferromagnetic fcc Ni, hcp Zn and rhombohedral Sb.", "The magnetic order is undecided, since the lowest states are too close to rank with confidence. DFT often gives a metal weak moments that the real one lacks, so this one's may not be real."]}, "run_times": {"relaxation_and_ground_state": ["The learned potential PET-OMat, first guess at the structure, which DFT may not use (11 atoms): 18 s on 4 vCPUs (AMD EPYC).", "r²SCAN single point, 4 runs (11 atoms): from 13 s (144 k-points, light settings) to 41 s (144 k-points, spin-polarised, light settings) on 4 vCPUs (Intel Xeon), summing to 98 s.", "r²SCAN single point, 10 runs (spin-polarised): from 7 s (11 atoms, 256 k-points, light settings) to 52 s (22 atoms, 225 k-points) on 16 vCPUs, summing to 3.1 min.", "r²SCAN relaxation (11 atoms, 225 k-points, spin-polarised, 6 steps): 12 s on 16 vCPUs (AMD EPYC).", "r²SCAN single point with band energies (11 atoms, 450 k-points, bands at 111 k-points, spin-polarised): 47 s on 16 vCPUs (Intel Xeon).", "r²SCAN single point with density of states (11 atoms, 98 k-points, 784-point k-mesh for the density of states, spin-polarised): 11 s on 16 vCPUs (AMD EPYC).", "r²SCAN+SOC single point with density of states (11 atoms, 98 k-points, 784-point k-mesh for the density of states): 31 s on 16 vCPUs (AMD EPYC).", "Together these used 85 vCPU-minutes."]}}